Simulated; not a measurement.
{"formula": "Lu", "space_group": "P6_3/mmc", "property": "the elastic constants, and the bulk, shear and Young's moduli, in HSE06", "method": {"name": "small strains in HSE06, starting from the crystal as relaxed in HSE06", "program": "dft", "run_in": "HSE06", "in_general": "The crystal is relaxed in HSE06, with D3 dispersion if its ground state is in HSE06+D3 or has layers, chains or molecules, and strained slightly along each independent direction, in its magnetic order. Each cell's atoms are relaxed on a coarse k-mesh, and r²SCAN's change of stress on a fine one corrects for that, except in magnetic, correlated or nearly gapless insulators. The moduli are Hill's means at 0 K. The DFT code relaxes the crystal and each strained cell's atoms, and gives the stresses. Our own scripts combine them and fit the constants."}, "caution": "Some of these results are doubtful; see the notes after them.", "structure": {"cell": {"a": 3.527, "c": 5.677}, "sites": [["Lu", "2c", "1/3", "2/3", 0.25]], "relaxed_in": "HSE06", "starting_structure": "a measured one from the Crystallography Open Database"}, "values": {"bulk_modulus_in_HSE06_in_GPa": 48, "shear_modulus_in_HSE06_in_GPa": 38, "Young's_modulus_in_HSE06_in_GPa": 89}, "notes_on_the_results": {"notes": ["The DFT code strained the relaxed crystal in HSE06. Its largest moment is 0.35 μB. Its stresses are corrected for a coarse k-mesh by runs of r²SCAN. r²SCAN has next to no gap there, so that correction is rough. HSE06 is poor for d metals. In a magnetic alloy or element, HSE06 has several states of the d orbitals, and one of lower symmetry may lie below this one. In our tests in HSE06 one did in four of eight such metals, by 0.04 to 0.21 eV per atom.", "Elastic constants in GPa (atoms relaxed under strains of about 2%, x along a and y in the plane of a and b): C₁₁ = 98.1, C₁₂ = 32.8, C₁₃ = 13.7, C₃₃ = 113, C₄₄ = 37.4.", "A polycrystal, by Hill's mean: bulk modulus 47.7 GPa, shear modulus 37.6 GPa, Young's modulus 89.4 GPa, Poisson's ratio 0.19.", "With 1,176 k-points on the coarse mesh in place of 847, the bulk and shear moduli are 47.7 and 37.6 GPa, and single strains' stiffnesses move by up to 1%.", "Held at the hybrid's lattice and not its own, and with its atoms relaxed, r²SCAN gives a bulk modulus of 42.7 GPa and a shear modulus of 34.4 GPa."], "on_the_method": {"caveats": ["The DFT code strained the relaxed crystal in HSE06. Its largest moment is 0.35 μB. Its stresses are corrected for a coarse k-mesh by runs of r²SCAN.", "With 1,176 k-points on the coarse mesh in place of 847, the bulk and shear moduli are 47.7 and 37.6 GPa, and single strains' stiffnesses move by up to 1%.", "r²SCAN has next to no gap there, so that correction is rough. HSE06 is poor for d metals. In a magnetic alloy or element, HSE06 has several states of the d orbitals, and one of lower symmetry may lie below this one. In our tests in HSE06 one did in four of eight such metals, by 0.04 to 0.21 eV per atom."]}}, "run_times": {"this_calculation": ["r²SCAN relaxation in a fixed cell for the elastic constants, 5 runs (2 atoms, 7,935 k-points, spin-polarised): from 21 s (1 step) to 4.0 min (4 steps) on 16 vCPUs, summing to 9.3 min.", "HSE06 relaxation in a fixed cell for the elastic constants, 5 runs (2 atoms, 847 k-points, spin-polarised): from 72 s (1 step) to 8.7 min (2 steps) on 16 vCPUs, summing to 18 min.", "r²SCAN single point for the elastic constants, 12 runs (2 atoms, spin-polarised): from 23 s (847 k-points) to 1.7 min (1,176 k-points) on 4 vCPUs (Intel Xeon), summing to 13 min.", "r²SCAN single point for the elastic constants, 2 runs (2 atoms, 7,935 k-points, spin-polarised): 83 s to 2.0 min each on 16 vCPUs.", "HSE06 single point for the elastic constants, 4 runs (2 atoms, 1,176 k-points, spin-polarised): 1.9 to 11 min each on 16 vCPUs, summing to 28 min.", "Together these used 17 vCPU-hours."]}}